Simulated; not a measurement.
{"formula": "Sc4Mg3Ru", "space_group": "P4/mmm", "property": "Bader charges", "method": {"name": "r²SCAN, with Bader's analysis of the density", "program": "our DFT code", "known_error": "In our tests on over 100 crystals, our DFT code's and VASP's mean charges of an element differed by 0.01 e in the median, and by about 0.3 e at most, in perchlorates, where our DFT code's match a calculation with all the electrons."}, "notes": ["Sites are numbered by element in the order of the structure's list, and are given only where an element's atoms differ by 0.05 e or more.", "A Bader charge is not an oxidation state: in a salt it's usually smaller, and in an alloy it also counts how the atoms share the space.", "Our own script averages the atoms' charges, and gives any maximum of the density on a bond between two like atoms of a non-metal or metalloid to those atoms.", "Electrons between the atoms, as in an electride, count as an atom's unless the density has a maximum there."], "values": {"mean_charges_e": {"Sc": 1.06, "Mg": -0.51, "Ru": -2.7}, "charges_of_unlike_sites_e": {"Sc1": 0.76, "Sc2": 1.35, "Mg1": -0.75, "Mg2": -0.39}, "mean_basin_volumes_Å3": {"Sc": 16.2, "Mg": 25.6, "Ru": 32.7}}, "structure": {"cell": {"a": 3.257, "c": 16.423}, "sites": [["Sc", "2g", 0, 0, 0.1354], ["Sc", "2g", 0, 0, 0.4081], ["Mg", "1c", 0.5, 0.5, 0], ["Mg", "2h", 0.5, 0.5, 0.2679], ["Ru", "1d", 0.5, 0.5, 0.5]], "relaxed_in": "r²SCAN", "starting_structure": "a calculated one from the Alexandria database"}, "ground_state": {"method": "r²SCAN", "program": "our DFT code", "energy_above_hull_meV_per_atom": 8, "magnetic_order": "none"}, "run_times": {"this_property": ["Our DFT code, r²SCAN single point with Bader charges (8 atoms, 484 k-points): 19 s on 4 vCPUs (AMD EPYC)."]}}